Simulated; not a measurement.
{"formula": "Ho7Au2Te2", "space_group": "C2/m", "property": "optical response and colour of a metal", "method": {"name": "r²SCAN", "program": "our DFT code", "known_error": "In our tests on 21 metals, its reflectance near 633 nm missed the measured one by 4 percentage points in the median, but by 19 to 28 in copper, TiN and AuAl₂, and in an earlier test by 38 in VN."}, "notes": ["The spectrum is that of independent particles, without local fields or spin–orbit coupling. The free electrons' damping isn't calculated, but taken as 0.1 eV. The transitions between bands are smeared by 0.1 eV, and their lifetimes, which would smooth peaks and dips, are left out.", "A reflectance is a flat surface's at normal incidence, and the colour is that of its mirror reflection in daylight. They and ε are means over polarisations. The film is free-standing and has that mean ε, and the sunlight is AM1.5G. The sphere is far smaller than the wavelength, and a value for a range is a mean over photon energy.", "These are the figures of the magnetic order that is given, and can change much with that order. The plasma energy and colour can be far off if the moments are false. The 4f electrons of Ho are held in the core, so every transition from or to them is missing.", "The lowest plasmon is taken as the first energy at which ε₁ rises through zero with an ε₂ under 2, or under 5 if that zero is sharp. The strongest peak of energy loss can lie far higher. Over 8 eV ε₁ often grazes zero, so the plasmon can be many eV wide, and another zero could have counted. Its energy hasn't been tested against measurement.", "The remaining notes are on the crystal's structure and ground state.", "Ho is calculated as trivalent, with its 4f electrons held in the core, so their moment and levels are left out. Its PAW file is pslibrary's, regenerated with an added f projector that was set by agreement with VASP.", "The ground state's values with spin–orbit coupling are our DFT code's without it, plus the changes that VASP finds in r²SCAN, since our DFT code can't add it with our PAW files that hold 4f electrons in the core.", "r²SCAN can give a metal moments that are too large, or that the real one lacks, and can choose the wrong order."], "caution": "The crystal's structure or ground state is in some doubt; see the notes after the results.", "values": {"unscreened_plasma_energy_of_free_electrons_eV": 2.19, "least_unscreened_plasma_energy_over_polarisations_eV": 0.83, "polarisation_of_plasmon_and_onset": "in the direction in which the crystal conducts best", "lowest_plasmon_eV": 14.11, "interband_onset_eV": null, "reflectance_percent": {"450 nm": 35, "550 nm": 44, "633 nm": 50, "650 nm": 50}, "permittivity_at_633_nm": {"ε1": -1.4, "ε2": 13}, "interband_ε2": {"0.5 eV": 38, "0.75 eV": 27, "1 eV": 24, "1.25 eV": 25, "1.5 eV": 20, "2 eV": 13, "3 eV": 6.9, "5 eV": 8.0}, "plasmonic_quality_−ε1/ε2_at_633_nm": 0.1, "colour_CIELAB": {"L*": 72, "a*": 2, "b*": 11, "C*": 11}, "sunlight_absorbed_by_an_opaque_piece_percent": 51, "daylight_through_a_10_nm_film_percent": 39, "width_of_hyperbolic_range_eV": 0.0, "absorption_of_a_small_sphere_in_water_um2_per_um3": {"400 to 700 nm": 24, "700 to 1350 nm": 6.4}, "mean_interband_ε2_from_800_to_2500_nm": 26}, "structure": {"cell": {"a": 18.055, "b": 4.002, "c": 17.096, "beta": 104.32}, "sites": [["Ho", "2a", 0, 0, 0], ["Ho", "2d", 0, 0.5, 0.5], ["Ho", "4i", 0.0004, 0, 0.3328], ["Ho", "4i", 0.1745, 0, 0.5288], ["Ho", "4i", 0.1899, 0, 0.3203], ["Ho", "4i", 0.2211, 0, 0.8068], ["Ho", "4i", 0.3378, 0, 0.0175], ["Ho", "4i", 0.4266, 0, 0.8293], ["Au", "4i", 0.1693, 0, 0.1126], ["Au", "4i", 0.3838, 0, 0.602], ["Te", "4i", 0.0665, 0, 0.8511], ["Te", "4i", 0.3653, 0, 0.3386]], "relaxed_in": "r²SCAN", "starting_structure": "a measured one from the Crystallography Open Database"}, "ground_state": {"method": "r²SCAN", "program": "our DFT code", "energy_above_hull_meV_per_atom": 0, "magnetic_order_without_4f_moments": "ferromagnetic", "kind_of_order_is_decided_in_this_method": false}, "notes_on_the_results": {"notes": ["The free electrons' plasma energy is 2.19 eV (3.5 along b, 1.2 along a and 0.8 perpendicular to the ab plane). The plasmon is given for light polarised in the direction in which the crystal conducts best. That polarisation's ε₁ first rises through zero at 2.60 eV, but with an ε₂ of 6.8 that is too damped to count as a plasmon. The lowest zero that is sharp, or has little loss, is the plasmon at 14.11 eV.", "Up to 8 eV, the mean ε₂ of the transitions between bands has a local peak of 8.0 at 5.0 eV. For light polarised in the direction in which the crystal conducts best, the ε₂ of the transitions between bands is already over 1 at 0.3 eV, the lowest energy that is looked at, so no onset is given. A clear window, in which it stays under 1 just above the plasmon, is looked for only where the plasmon lies under 5 eV.", "At 633 nm, by axis, ε is −3.0 + 11i along b, −1.3 + 14i at 14° from c and 0.16 + 14i at 28° from a. Depending on the polarisation, the reflectance runs from 48 to 51%, a contrast of 3 points.", "The absorption of a small sphere of it in water has no strong, clear peak between 0.5 and 5 eV. The sphere's plasmon needs ε₁ near −3.5 and a small ε₂.", "From 0.3 eV, the lowest energy that is looked at, to 2.65 eV, ε₁ is negative for one polarisation and positive for another, and that is the widest of several such stretches. But to count as hyperbolic it has to be larger in size than ε₂ in both, and no such range is 0.05 eV wide. Within that stretch it comes nearest at 0.30 eV, where ε is −95 + 90i along b and 29 + 59i nearly perpendicular to the ab plane.", "The remaining notes are on the crystal's structure and ground state.", "The magnetic order is undecided, since the lowest states are too close to rank with confidence."]}, "run_times": {"this_property": ["Our DFT code, r²SCAN single point with independent-particle optics (22 atoms, 192 k-points, 385 bands, k·p interpolation between the k-points, spin-polarised): 9.2 min on 16 vCPUs (AMD EPYC)."]}}